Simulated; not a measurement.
{"fragment": "Rh(acac)3", "formula": "RhC15H21O6", "covered_by": "CH3*, 1 in the cell, or 0.6 a nm²", "abbreviations": {"acac": "acetylacetonate, C5H7O2"}, "face": "Rh(211)", "about": "Part of a network of reactions for the thermal atomic layer deposition of Rh on itself. The slab was cut from the crystal at rev-vdW-DF2's lattice (a = 3.811 Å), and is 8.4 Å thick, with its lowest 50% of atoms held. It has (111) terraces three atoms wide, between (100) steps. In rev-vdW-DF2's tests of this slab with Cl, CO and an adatom, a finer k-mesh than the energies' moved an energy of adsorption by up to 0.02 eV (1.3%), a wider cell (where the site was the same) by 0.006 eV (0.4%), and more held layers by 0.03 eV (1.7%), where the percentages are of those energies' mean size. The clean slab has no moment in rev-vdW-DF2, but r²SCAN+rVV10 has a magnetic state that is 2 meV an atom lower, which isn't used.", "method": "Plane-wave PAW DFT in our DFT code. rev-vdW-DF2 made the structures and vibrations, from starts that learned potentials proposed, and r²SCAN+rVV10, optB88-vdW and RPBE are single points on those structures. optB88-vdW is close kin to rev-vdW-DF2, so their agreement shows little. RPBE has no dispersion, so it binds large fragments too weakly, to the slab and to each other. A star marks what is adsorbed. Energies are electronic, with no zero-point energy unless they say so. PET-MAD ran with D3 dispersion. The slab is Rh120, with its lowest 60 atoms held, in a cell of 1.78 nm² by 30 Å, with a dipole correction. Its k-mesh is 2×2 shifted for structures and 2×2 shifted for energies, which are extrapolated from a Gaussian smearing of 0.2 eV. Each energy had a search for lower electronic states. rev-vdW-DF2's also tested for a magnet, and the other methods have spin only where it found one. In a bond or a structure the slab's atoms are marked (s) and the layer's (l), and z is from the slab's highest atom under the layer alone. Atoms count as bonded within 1.22 times the sum of their covalent radii plus 0.1 Å, and hollows of different stacking aren't told apart. Wavenumbers are with the slab held still, so by the reduced mass the stretch of a bond to one of its atoms is too low, by up to about half where that atom is much the lighter. The layer is held still too, so the stretch of a heavy atom's bond to one of its light atoms can be several times too low. The layer's copies are spectators, and whatever the equation names is added to them. Every structure has that same count, which stay whole on the slab but are arranged anew, and its energy is taken against the layer alone, as its own search arranged it, which needn't be the lowest way. What is added can squeeze the spectators into the rest of a small cell, which can cost more than on a wide face at this coverage. Only a metal atom that is added, bare or in a complex, may bond to spectators, and not if one of its ligands is their like. Any other bond to one counts as another species, and so as another step. Whether such a layer would form, or last at a process's temperature, isn't tested here.", "the_layer_alone_in_rev-vdW-DF2": {"copies_by_their_bonds": {"C to 2 Rh; H to 1 Rh": 1}}, "known_errors": ["Against 9 binding energies of H, O and small molecules on Ru, Rh and Ir, derived from measurements, the mean absolute error was 0.33 eV (29% of the mean size) in rev-vdW-DF2, 0.49 (43%) in r²SCAN+rVV10, 0.33 (29%) in optB88-vdW and 0.29 (25%) in RPBE. In rev-vdW-DF2, all of them were too strong. RPBE's error is mostly that of NH₃ and two alkanes, which it binds too weakly or not at all. In rev-vdW-DF2, 7 differences between them of over 0.2 eV (0.61 on average) were 25% off, and 100% had the right sign. So rev-vdW-DF2 missed our pass mark (0.2 eV and 25%, with differences under 50% off and 85% right in sign). Trends between faces are barely tested. No measured case had a halogen, a precursor or a large ligand, or was on Mo or a compound.", "In all 26 whole reactions that were checked against tabulated enthalpies (of metal halides, carbonyls and RuO₄), all four methods put the way from the gaseous precursor to the film too far uphill, by a mean 1.6 to 1.9 eV a molecule (47% to 57% of the mean size). Their spread doesn't show this error, and how it's shared among the steps is unknown.", "That check is of clean faces. Among spectators only two values were checked, water's binding among O on Ru and CO's barrier to burning among O on Rh (with 0.44 of a layer, against the measured 0.5), and the mean absolute error was 0.18 eV (20% of the mean size) in rev-vdW-DF2, 0.33 (37%) in r²SCAN+rVV10, 0.18 (21%) in optB88-vdW and 0.27 (30%) in RPBE. These are too few for a pass.", "A lower arrangement may exist. A fragment that is no step's reactant has seldom had such a start.", "Of 161 random states and tops on covered faces, a search twice as long from another seed found one lower by over 0.1 eV for 29 (18%), by 1.12 eV at most, and only a higher one for 25. It found one for 1 of the 2 that had none.", "In 14 random cases with no spin in the narrower cells, VASP's r²SCAN+rVV10 gave the saddles' heights over their two ends within 0.008 eV of this program's on average (1.0% of their mean size), and 0.04 eV at worst."], "search": "The learned potential PET-MAD relaxed 56 starts, and then 32 changes to the lowest. The starts brought the free molecule down onto the layer or into a hole in it, or took its poses from the clean face, so a lower form may lie behind a barrier. One more had DFT's state on the clean face, held while the spectators settled. Another learned potential relaxed the lowest again. DFT relaxed 5 of the proposed structures.", "reaction": "Rh(acac)3(g) → Rh(acac)3*", "its_energy_eV": {"covered": {"rev-vdW-DF2": -2.82, "r²SCAN+rVV10": -3.48, "optB88-vdW": -2.98, "RPBE": 0.08, "range": "3.56 eV, 152% of their mean size (0.66 eV without RPBE)", "signs": "differ, but only by RPBE's"}, "clean": {"rev-vdW-DF2": -2.83, "r²SCAN+rVV10": -3.49, "optB88-vdW": -2.98, "RPBE": 0.02}}, "rise_from_the_clean_face_eV": {"rev-vdW-DF2": 0.01, "r²SCAN+rVV10": 0.0, "optB88-vdW": 0.0, "RPBE": 0.06, "range": "0.06 eV, of values near zero (0.01 eV without RPBE)", "signs": "too near zero to tell"}, "in_rev-vdW-DF2": {"bonded": "C to 1 Rh (×3); O to 1 Rh", "bonded_on_the_clean_face": "C to 1 Rh (×3); O to 1 Rh", "bonds_to_the_slab_Å": {"C8–Rh(s)": [2.23], "C34–Rh(s)": [2.15], "O35–Rh(s)": [2.08], "C36–Rh(s)": [2.18]}, "own_bonds_Å": {"C2–C6": 1.5, "Rh1–O7": 2.01, "C6–O7": 1.27, "C6–C8": 1.44, "C8–C10": 1.44, "C10–C11": 1.5, "Rh1–O15": 2.01, "C10–O15": 1.28, "C16–C20": 1.51, "Rh1–O21": 2.0, "C20–O21": 1.28, "C20–C22": 1.4, "C22–C24": 1.41, "C24–C25": 1.51, "Rh1–O29": 2.01, "C24–O29": 1.28, "C30–C34": 1.5, "Rh1–O35": 2.02, "C34–O35": 1.38, "C34–C36": 1.44, "C36–C38": 1.44, "C38–C39": 1.5, "Rh1–O43": 2.03, "C38–O43": 1.27}, "bader_charge_e": -0.11, "bader_charges_e": {"Rh1": 1.41, "C2": 0.01, "C6": 0.78, "O7": -1.04, "C8": -0.13, "C10": 0.74, "C11": 0.0, "O15": -1.05, "C16": 0.02, "C20": 0.74, "O21": -1.05, "C22": -0.05, "C24": 0.75, "C25": 0.02, "O29": -1.04, "C30": 0.02, "C34": 0.48, "O35": -0.99, "C36": -0.11, "C38": 0.79, "C39": 0.01, "O43": -1.04}, "work_function_eV": {"the_layer_alone": 5.0, "with_it": 3.76}, "wavenumbers_cm-1": "1i 29 35 44 51 53 66 73 77 90 94 105 114 115 130 166 181 183 193 193 201 210 214 225 226 234 252 255 262 264 300 309 324 332 349 372 414 419 433 442 455 468 500 516 543 588 602 622 625 642 654 668 674 682 735 765 769 838 888 894 911 927 940 976 977 986 989 994 1002 1004 1008 1010 1013 1018 1019 1106 1150 1194 1195 1219 1241 1256 1324 1333 1337 1339 1347 1348 1382 1386 1392 1396 1400 1401 1405 1408 1413 1422 1422 1428 1430 1434 1440 1459 1466 1494 1511 1543 2881 2899 2914 2922 2941 2954 2957 2960 2961 2986 2992 2999 3010 3011 3013 3015 3034 3040 3054 3055 3112", "to_the_nearest_spectators_Å": ["H12–H(l) 2.57"], "structure_Å": "Rh1 0.00 0.00 3.48; C2 3.14 -2.78 2.66; H3 3.12 -3.81 2.27; H4 3.65 -2.74 3.63; H5 3.71 -2.17 1.94; C6 1.75 -2.21 2.78; O7 1.67 -1.12 3.43; C8 0.64 -2.94 2.23; H9 0.80 -4.02 2.18; C10 -0.74 -2.53 2.29; C11 -1.82 -3.58 2.24; H12 -2.71 -3.20 1.73; H13 -1.49 -4.51 1.76; H14 -2.10 -3.80 3.29; O15 -1.15 -1.34 2.53; C16 1.98 2.42 6.39; H17 1.97 2.42 7.48; H18 1.64 3.40 6.02; H19 3.01 2.29 6.03; C20 1.10 1.34 5.81; O21 1.03 1.36 4.53; C22 0.47 0.43 6.66; H23 0.63 0.56 7.73; C24 -0.37 -0.64 6.29; C25 -0.98 -1.51 7.35; H26 -0.65 -2.55 7.21; H27 -0.71 -1.19 8.36; H28 -2.08 -1.51 7.25; O29 -0.69 -0.97 5.10; C30 2.05 2.96 2.01; H31 2.39 2.79 3.05; H32 2.80 2.50 1.34; H33 2.01 4.03 1.80; C34 0.71 2.30 1.83; O35 0.77 0.92 1.85; C36 -0.50 2.96 2.23; H37 -0.45 4.05 2.40; C38 -1.65 2.33 2.84; C39 -2.96 3.06 2.87; H40 -2.84 4.12 2.61; H41 -3.63 2.61 2.11; H42 -3.44 2.94 3.85; O43 -1.64 1.20 3.41; Rh(s) 0.67 -2.48 0.04; Rh(s) -0.37 2.84 0.06; Rh(s) 0.19 0.21 -0.01; H(l) -4.84 -1.80 2.07"}, "run_times": ["a search for a fragment's layers with the learned potential PET-MAD (240 atoms): 11,881 s on 16 vCPUs (Intel Xeon).", "anneals by molecular dynamics, and relaxations with a learned potential, and not DFT (124 atoms): 96 s on one shared H100.", "relaxations with a learned potential, and not DFT, 2 runs (124 to 167 atoms): 1 to 2 s each on one shared H100.", "rev-vdW-DF2 relaxation of a slab in our DFT code, 10 runs (124 to 167 atoms): 314 to 5,352 s each on 16 vCPUs (AMD EPYC, Intel Xeon).", "rev-vdW-DF2 single point on a slab in our DFT code, with a search for lower electronic states, 5 runs (124 to 167 atoms): 158 to 1,147 s each on 16 vCPUs (AMD EPYC, Intel Xeon).", "a search for a fragment's poses with the learned potential PET-MAD (163 atoms): 2,488 s on 16 vCPUs (AMD EPYC).", "a search for a fragment's poses among spectators with the learned potential PET-MAD (167 atoms): 940 s on 16 vCPUs (AMD EPYC).", "a search for spectators' places around a held fragment with the learned potential PET-MAD (167 atoms): 183 s on 16 vCPUs (Intel Xeon).", "r²SCAN+rVV10 single point on a slab in our DFT code, with a search for lower electronic states, 2 runs (124 to 167 atoms): 491 to 527 s each on 16 vCPUs (Intel Xeon).", "optB88-vdW single point on a slab in our DFT code, with a search for lower electronic states, 2 runs (124 to 167 atoms): 126 to 185 s each on 16 vCPUs (AMD EPYC, Intel Xeon).", "RPBE single point on a slab in our DFT code, with a search for lower electronic states, 2 runs (124 to 167 atoms): 91 to 177 s each on 16 vCPUs (AMD EPYC, Intel Xeon).", "rev-vdW-DF2 force constants of an adsorbate by finite differences in our DFT code, 8 runs (167 atoms): 2,467 to 4,107 s each on 16 vCPUs (AMD EPYC, Intel Xeon)."]}